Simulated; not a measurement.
{"formula": "HfPt6Zn", "space_group": "P4/mmm", "property": "relaxed structure and formation energy", "method": {"name": "r²SCAN", "program": "our DFT code", "known_error": "On alloys and other crystals with few anions or none in our tests, it missed measured formation enthalpies by 0.05 eV per atom and volumes by 1.5% on average. Its competing phases and elements may have used any of our builds. Put on one zero, their energies agreed within 0.13 meV per atom in nine of ten, but about one magnetic run in fifty ended in another state."}, "notes": ["A learned potential took the relaxation's first steps, and DFT finished it. No distortion of lower symmetry was looked for, except any that an order of spins or orbitals brings, so the crystal may be unstable against one.", "The values with spin–orbit coupling rest on a further run, with no atom moved. All the others leave it out. In our tests on six compounds, our DFT code and VASP differed by 0.01 eV per atom on average in the coupling's effect on the formation energy.", "The hull is built from a list of measured and predicted phases of these elements, in the same method. Most of those were relaxed by a learned potential and then loosely by DFT, which in a few left the potential's cell as it was.", "In our tests the cohesive energies of 22 transition metals missed by 0.4 eV per atom on average, and a compound carries its elements' errors in proportion.", "The states at the Fermi level are averaged over about 0.1 eV.", "A label such as Pt1 counts that element's sites, in the structure's order.", "The formation energy is relative to hcp Hf, fcc Pt and hcp Zn.", "Our list of phases has no other structure of this formula, so none was compared."], "values": {"formation_energy_eV_per_atom": -0.798, "energy_above_hull_meV_per_atom": 0, "cohesive_energy_eV_per_atom": 6.04, "band_gap_eV": 0.0, "states_at_fermi_level_per_eV_per_atom": 0.65, "unenhanced_sommerfeld_coefficient_mJ_per_K2_per_mol_of_atoms": 1.54, "density_g_per_cm3": 19.04, "volume_Å3_per_atom": 15.42, "magnetic_order": "none", "formation_energy_with_spin_orbit_eV_per_atom": -0.772, "band_gap_with_spin_orbit_eV": 0.0, "states_at_fermi_level_with_spin_orbit_per_eV_per_atom": 0.69, "dimensions_of_bonding": 3, "is_polar": false, "nearest_neighbours_Å": {"Pt–Pt": 2.76, "Pt–Zn": 2.76, "Hf–Pt": 2.81}, "neighbours": {"Hf": "12 Pt at 2.81 Å [cuboctahedron]", "Pt1": "4 Hf at 2.81 Å and 8 Pt at 2.81 Å [cuboctahedron]", "Pt2": "8 Pt at 2.76 Å and 4 Zn at 2.81 Å [cuboctahedron]", "Pt3": "8 Pt (2 at 2.76 and 6 at 2.81 Å), 2 Zn at 2.76 Å and 2 Hf at 2.81 Å [cuboctahedron]", "Zn": "12 Pt (8 at 2.76 and 4 at 2.81 Å) [cuboctahedron]"}, "shortest_distances_of_other_pairs_Å": {"Hf–Zn": 3.91, "Hf–Hf": 3.97, "Zn–Zn": 3.97}, "lowest_mixture_of_other_formulas": [{"formula": "HfPt9Zn2", "space_group": "P4/mmm", "share_of_atoms": 0.5, "formation_energy_eV_per_atom": -0.647, "structure_is_from": "Alexandria"}, {"formula": "Hf2Pt9Zn", "space_group": "P4/mmm", "share_of_atoms": 0.5, "formation_energy_eV_per_atom": -0.919, "structure_is_from": "Alexandria"}], "energy_above_that_mixture_meV_per_atom": -16}, "structure": {"cell": {"a": 3.971, "c": 7.824}, "sites": [["Hf", "1a", 0, 0, 0], ["Pt", "1c", 0.5, 0.5, 0], ["Pt", "1d", 0.5, 0.5, 0.5], ["Pt", "4i", 0, 0.5, 0.2542], ["Zn", "1b", 0, 0, 0.5]], "relaxed_in": "r²SCAN", "before_relaxation": {"source": "a calculated one from the Alexandria database", "space_group": "P4/mmm", "cell": {"a": 3.996, "c": 7.904}, "sites": [["Hf", "1a", 0, 0, 0], ["Pt", "1c", 0.5, 0.5, 0], ["Pt", "1d", 0.5, 0.5, 0.5], ["Pt", "4i", 0, 0.5, 0.253], ["Zn", "1b", 0, 0, 0.5]]}}, "notes_on_the_results": {"notes": ["The relaxed crystal is itself among the listed phases, one from Alexandria.", "No lower state came from starting with parallel or opposed spins."]}, "run_times": {"relaxation_and_ground_state": ["The learned potential PET-MAD, first guess at the structure, which DFT may not use (8 atoms): 10 s on 4 vCPUs (Intel Xeon).", "Our DFT code, r²SCAN single point, 11 runs (8 atoms): from 9 s (294 k-points, light settings) to 19 s (294 k-points, spin-polarised, light settings) on 4 vCPUs (AMD EPYC), summing to 2.7 min.", "Our DFT code, r²SCAN relaxation (8 atoms, 294 k-points, 5 steps): 16 s on 4 vCPUs (AMD EPYC).", "Our DFT code, r²SCAN single point with band energies (8 atoms, 384 k-points, bands at 186 k-points): 19 s on 4 vCPUs (AMD EPYC).", "Our DFT code, r²SCAN single point with density of states (8 atoms, 144 k-points, 1,152-point k-mesh for the density of states): 14 s on 4 vCPUs (AMD EPYC).", "Our DFT code, r²SCAN+SOC single point with density of states (8 atoms, 144 k-points, 1,152-point k-mesh for the density of states): 19 s on 16 vCPUs (AMD EPYC).", "Together these used 20 vCPU-minutes."]}}